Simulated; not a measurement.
{"formula": "Ni4B3", "space_group": "Pnma", "property": "relaxed structure and ground state", "method": {"name": "optB86b-vdW", "program": "VASP 6.6.1", "in_general": "The crystal is relaxed with density functional theory in VASP, a plane-wave PAW code, using optB86b-vdW, a nonlocal van der Waals functional, with spin. DFT starts from a learned potential's guess (PET-MAD or PET-OMat) where that lies near the starting structure, and from the starting structure too where the guess goes far. A few collinear magnetic orders are tried wherever a moment survives, and the relaxation keeps the starting symmetry unless such an order lowers it. All this is at 0 K, for perfectly ordered crystals, without zero-point energy, spin–orbit coupling or a Hubbard U. VASP gives the energies, forces and stresses, and our own optimiser moves the atoms and the cell, with the stress corrected for the finite cutoff."}, "structure": {"cell": {"a": 11.912, "b": 2.994, "c": 6.55}, "sites": [["Ni", "4c", 0.0506, 0.25, 0.2511], ["Ni", "4c", 0.1235, 0.25, 0.671], ["Ni", "4c", 0.2996, 0.25, 0.8828], ["Ni", "4c", 0.351, 0.25, 0.4936], ["B", "4c", 0.0251, 0.25, 0.9377], ["B", "4c", 0.2428, 0.25, 0.1856], ["B", "4c", 0.4608, 0.25, 0.9785]], "relaxed_in": "optB86b-vdW", "starting_structure": "a measured one from the Crystallography Open Database", "before_relaxation": {"space_group": "Pnma", "cell": {"a": 11.954, "b": 2.982, "c": 6.568}, "sites": [["Ni", "4c", 0.0503, 0.25, 0.249], ["Ni", "4c", 0.1244, 0.25, 0.6675], ["Ni", "4c", 0.2998, 0.25, 0.8788], ["Ni", "4c", 0.3516, 0.25, 0.4912], ["B", "4c", 0.0315, 0.25, 0.9328], ["B", "4c", 0.2435, 0.25, 0.1792], ["B", "4c", 0.4644, 0.25, 0.9815]]}}, "values": {"volume_Å3_per_atom": 8.34, "density_g_per_cm3": 7.6, "formation_energy_eV_per_atom": -0.286, "band_gap_eV": 0.0, "magnetic_order": "none"}, "measured": ["Measured at an unlisted temperature: a = 11.954 Å, b = 2.982 Å and c = 6.568 Å (Acta Chemica Scandinavica, 1967; COD 1510943). The relaxed volume is 0.2% smaller. In the measured cell, the relaxed fractional coordinates put every atom within 0.09 Å of its measured place. One B atom's 2 nearest B in the measured crystal lie at a mean of 1.89 Å, and in the relaxed one the same atoms lie at a mean of 1.81 Å. Either the calculation or the measurement may be at fault, since published coordinates are often much less sure than the cell."], "notes_on_the_results": {"notes": ["Relaxed Ni₄B₃: space group Pnma, 28 atoms in the primitive cell, 8.34 Å³ per atom, 7.60 g/cm³", "Neighbours: Ni1 has 7 B at 2.07 to 2.33 Å and 6 Ni (2 at 2.48, 2 at 2.54 and 2 at 2.61 Å). Ni2 has 6 B at 2.10 to 2.20 Å and 7 Ni (1 at 2.52, 2 at 2.58 and 4 at 2.61 Å). Ni3 has 4 B (1 at 2.02, 2 at 2.04 and 1 at 2.10 Å) and 8 Ni at 2.45 to 2.62 Å. Ni4 has 6 B at 2.12 to 2.39 Å and 7 Ni at 2.45 to 2.62 Å. B1 and B3 have 2 B at 1.79 to 1.81 Å (112 to 114° apart) and 7 Ni at 2.02 to 2.20 Å. B2 has 9 Ni at 2.04 to 2.39 Å.", "Formation energy: −0.286 eV per atom, from ferromagnetic fcc Ni (space group Fm-3m) and α-rhombohedral B (space group R-3m).", "Magnetism: no moments. No lower state came from starting with parallel or opposed spins.", "Band gap (optB86b-vdW): none, so it is a metal. The density of states at the Fermi level, averaged over about 0.1 eV, is 0.41 per eV per atom."]}, "run_times": {"this_calculation": ["The learned potential PET-OMat, first guess at the structure, which DFT may not use (28 atoms): 8 s on 4 vCPUs (Intel Xeon).", "VASP, optB86b-vdW single point, 13 runs: from 3.6 min (28 atoms, 20 k-points, spin-polarised, light settings) to 22 min (56 atoms, 72 k-points, spin-polarised, light settings) on 32 vCPUs, summing to 79 min.", "The learned potential PET-OMat, finite-difference Hessian to precondition DFT's relaxation (28 atoms): 9 s on 4 vCPUs (Intel Xeon).", "VASP, optB86b-vdW relaxation (28 atoms, 96 k-points, 5 steps): 51 min on 32 vCPUs (AMD EPYC).", "VASP, optB86b-vdW single point with band energies (28 atoms, 198 k-points, bands at 128 k-points): 17 min on 32 vCPUs (Intel Xeon).", "Together these used 78 vCPU-hours."]}}